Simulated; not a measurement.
{"material": "amorphous Sn₇₇Ge₂₃ oxide", "nominal_atomic_percent": {"Ge": 7.67, "O": 66.67, "Sn": 25.67}, "how_its_cells_were_made": "The learned potential PET-MAD-S 1.6 cooled 6 melts of about 102 atoms (starting temperature 3400 to 3600 K) at 74 to 80 K/ps, with its pressure corrected to DFT's, to 45% of their starting temperature, and then to 300 K in a few ps. VASP, in r²SCAN+rVV10 without spin, then relaxed each glass's atoms and volume at 0 K. Springs kept the hot anions from pairing. So fast a quench leaves more disorder than a real glass has, and the composition may really crystallise or unmix.", "cell": "Number 6 of 6. One cell's values scatter about the glass's.", "atoms_in_the_cell": {"Ge": 8, "O": 68, "Sn": 26}, "structure": {"method": "A learned potential's quench, last relaxed in r²SCAN+rVV10 by our DFT code.", "cubic_cell_side_angstrom": 10.8, "positions_angstrom": {"Ge": [[9.74, 8.46, 7.84], [8.46, 7.82, 5.36], [9.23, 5.22, 3.23], [5.15, 4.51, 5.55], [3.13, 6.53, 1.9], [1.98, 0.72, 3.76], [2.91, 4.13, 9.27], [1.58, 0.42, 0.45]], "O": [[4.69, 6.59, 1.05], [6.16, 8.53, 3.08], [3.54, 2.99, 7.85], [8.9, 9.32, 4.42], [3.16, 7.71, 9.56], [8.11, 9.01, 7.07], [7.72, 9.47, 1.35], [1.77, 7.37, 1.33], [9.46, 2.8, 9.02], [5.58, 6.47, 8.73], [4.81, 8.79, 7.71], [7.12, 6.77, 0.55], [2.17, 2.57, 3.41], [9.44, 5.66, 1.61], [8.51, 3.25, 6.14], [2.02, 9.76, 10.36], [3.82, 0.4, 3.39], [4.68, 3.96, 9.69], [6.97, 2.63, 8.82], [6.77, 7.46, 5.79], [8.22, 0.54, 10.02], [2.98, 1.53, 0.48], [2.14, 7.64, 6.83], [4.42, 6.28, 5.94], [0.3, 1.33, 4.28], [1.16, 6.28, 4.95], [1.41, 0.12, 2.13], [4.09, 9.02, 5.21], [2.74, 1.03, 5.62], [9.09, 2.85, 0.87], [10.63, 4.13, 3.62], [0.67, 2.9, 1.3], [1.43, 3.07, 9.15], [9.97, 5.01, 7.91], [8.48, 7.57, 9.03], [9.94, 9.79, 9.06], [5.63, 1.16, 6.8], [0.33, 7.47, 8.55], [4.52, 2.87, 2.08], [3.44, 7.4, 3.44], [2.47, 5.47, 8.18], [5.58, 1.35, 10.55], [8.2, 3.75, 3.26], [7.84, 5.0, 9.64], [8.63, 1.25, 4.19], [4.48, 9.76, 0.93], [6.15, 4.37, 6.97], [6.69, 1.29, 2.12], [5.88, 2.85, 4.69], [10.76, 9.29, 6.59], [9.62, 7.09, 6.49], [8.6, 6.57, 4.08], [10.18, 8.24, 0.39], [3.74, 0.46, 8.7], [0.05, 0.82, 10.5], [1.03, 3.9, 6.24], [6.04, 8.99, 9.92], [0.42, 1.03, 7.21], [1.33, 9.85, 4.42], [8.7, 0.63, 6.77], [0.03, 5.6, 10.32], [2.67, 5.01, 2.69], [3.53, 3.9, 5.33], [2.58, 4.69, 0.14], [6.59, 3.95, 0.92], [5.66, 5.33, 3.92], [9.46, 0.33, 2.06], [6.46, 0.04, 4.69]], "Sn": [[6.24, 3.61, 2.87], [10.19, 10.76, 5.46], [4.06, 9.57, 9.61], [6.04, 8.37, 1.08], [0.6, 5.98, 7.02], [1.88, 2.29, 7.04], [4.56, 0.17, 5.33], [9.04, 6.48, 10.66], [6.7, 8.13, 8.17], [2.62, 3.3, 1.57], [9.39, 10.1, 0.3], [1.22, 7.78, 10.3], [1.79, 4.36, 4.44], [10.65, 3.62, 10.4], [3.81, 6.97, 7.74], [5.95, 5.36, 10.41], [8.16, 4.13, 7.82], [7.4, 2.22, 0.01], [2.17, 8.16, 4.93], [7.32, 1.75, 5.71], [9.68, 0.9, 8.52], [5.09, 1.96, 8.63], [5.28, 7.42, 4.46], [7.74, 10.49, 3.12], [9.89, 2.28, 2.75], [4.73, 0.89, 1.56]]}}, "density": {"method": "The volume that VASP's r²SCAN+rVV10 gave after the learned potential's quench.", "known_error": "It was 4% from the measured density (root mean square) in 45 oxide glasses and dense films.", "g_per_cm3": 6.27}, "thermal_conductivity": {"method": "Calculated by the harmonic theory of Allen and Feldman, in r²SCAN+rVV10 without spin, by our plane-wave PAW DFT code. That relaxed the cell's atoms again at its volume, to 0.003 eV/Å, and found its force constants by perturbation theory, at 500 eV and Γ. They were interpolated to 4×4×4 wavevectors, with the long-ranged forces of the Born charges. A mode's diffusivity sums its couplings to the others by the heat flux, and we gave that sum's delta function a Gaussian's standard deviation of 1.1 meV, which is four spacings of the lower half of the modes. The modes have Bose–Einstein statistics, and the structure is frozen at every temperature. Anharmonicity, the long free paths of sound waves, any electrons' heat and a film's interfaces are left out.", "known_error": "It usually reads low, and it failed its check on films. For about 55 bulk oxide glasses at room temperature, it gave a median 0.8 of the measured value, and 0.65 to 1.1 for eight in ten. About a quarter of those were measured as diffusivities, which we multiplied by our own heat capacities. For 19 oxide and nitride films the median was 0.8 too, but that range was 0.5 to 1.6, and it predicted the changes between one laboratory's films no better than assuming none. In–Zn and In–Ga–Zn oxides read 0.45 to 0.75, and no oxide of Hf or Zr could be checked. Other temperatures are nearly unchecked, and the cold values can be much lower still, as Si₃N₄'s was at 100 K.", "at_300_k_w_per_m_k": 0.825, "along_x_y_and_z_at_300_k_w_per_m_k": [0.849, 0.779, 0.846], "by_temperature_w_per_m_k": {"100 K": 0.44, "150 K": 0.592, "200 K": 0.697, "250 K": 0.772, "300 K": 0.825, "400 K": 0.891, "500 K": 0.927, "600 K": 0.949}}, "dielectric_response": {"method": "Perturbation theory in r²SCAN+rVV10 by our DFT code, on a shifted 2×2×2 mesh, with the ions' part from the harmonic modes at Γ. One soft mode can dominate that part in a cell.", "known_error": "These weren't themselves checked against measurements. In 356 oxide cells both constants were a median 2% above those of a method in VASP, whose static constant erred by about 25% against measured oxides. That one was 1.6 to 1.8 times too high for five of nine films with much La or Zr, and only 0.4 to 0.6 of the four highest measured constants, those of Nb₂O₅, SrTa₂O₆, LaLuO₃ and a bismuth borate.", "electronic_dielectric_constant": 4.24, "static_dielectric_constant": 14.4, "mean_born_charges_e": {"Ge": 3.8, "O": -2.06, "Sn": 4.22}}, "run_times": ["r²SCAN+rVV10 relaxation, perturbation theory with a field and Allen–Feldman sums in our DFT code (102 atoms): 722 s on 16 vCPUs (AMD EPYC)."]}